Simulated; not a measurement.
{"formula": "Fe3Al2Si3", "space_group": "P-1", "property": "electric field gradients and quadrupole couplings", "method": {"name": "r²SCAN", "program": "dft", "known_error": "In our tests on 74 crystals, 83 quadrupole couplings of various elements lay typically 10% from the measured ones, and within 25% four times in five, though small ones can be far off."}, "notes": ["The gradients are for atoms at rest. Vzz is the tensor's principal value of largest size. A coupling is the size of eQVzz/h, for the isotope's tabulated quadrupole moment Q (Stone, IAEA, INDC(NDS)-0833, 2021). A site's number counts its element's sites in the structure's order.", "The remaining notes are on the crystal's structure and ground state.", "In an intermetallic compound, boride, carbide or silicide of a transition metal, the gap in r²SCAN can be too wide as well as too narrow."], "caution": "Some of these results are doubtful; see the notes after them.", "values": {"sites": {"Fe1": {"Vzz_1e21_V_per_m2": -1.59, "asymmetry": 0.72}, "Fe2": {"Vzz_1e21_V_per_m2": -3.65, "asymmetry": 0.51}, "Fe3": {"Vzz_1e21_V_per_m2": -2.5, "asymmetry": 0.33}, "Al1": {"Vzz_1e21_V_per_m2": 3.73, "asymmetry": 0.8, "Vzz_axis": "at 68° to its shortest bond (to Fe)", "isotope": "27Al", "quadrupole_coupling_size_MHz": 13.2, "highest_NQR_line_MHz": 3.61}, "Al2": {"Vzz_1e21_V_per_m2": 5.02, "asymmetry": 0.35, "Vzz_axis": "at 76° to its shortest bond (to Fe)", "isotope": "27Al", "quadrupole_coupling_size_MHz": 17.8, "highest_NQR_line_MHz": 5.22}, "Si1": {"Vzz_1e21_V_per_m2": -2.88, "asymmetry": 0.65}, "Si2": {"Vzz_1e21_V_per_m2": -5.74, "asymmetry": 0.24}, "Si3": {"Vzz_1e21_V_per_m2": -4.38, "asymmetry": 0.59}}}, "structure": {"cell": {"a": 4.561, "b": 6.27, "c": 7.392, "alpha": 101.85, "beta": 106.78, "gamma": 100.58}, "sites": [["Fe", "2i", 0.0393, 0.2914, 0.4143], ["Fe", "2i", 0.1345, 0.3181, 0.0569], ["Fe", "2i", 0.3645, 0.028, 0.2328], ["Al", "2i", 0.0503, 0.6443, 0.272], ["Al", "2i", 0.4135, 0.6749, 0.0512], ["Si", "2i", 0.1802, 0.9771, 0.8876], ["Si", "2i", 0.2752, 0.0411, 0.5322], ["Si", "2i", 0.4582, 0.587, 0.6521]], "relaxed_in": "r²SCAN", "starting_structure": "a measured one from the Crystallography Open Database"}, "ground_state": {"method": "r²SCAN", "program": "dft", "energy_above_hull_meV_per_atom": 0, "magnetic_order": "none"}, "notes_on_the_results": {"notes": ["By Löwdin's projections, Al1's p orbital along the axis of Vzz holds 0.58 electrons, and the two across it 0.79 each on average; Al2's p orbital along the axis of Vzz holds 0.60 electrons, and the two across it 0.82 each on average. These counts move charge from anions to cations, so they compare only between sites with like neighbours, and to about 0.03 electron. They can explain a change of tens of percent in a gradient, but no smaller one.", "Where the asymmetry is near 1, Vzz's sign and axis say little."]}, "run_times": {"this_property": ["r²SCAN single point with electric field gradients (16 atoms, 240 k-points): 8 s on 16 vCPUs (AMD EPYC).", "r²SCAN single point (16 atoms, 240 k-points): 20 s on 16 vCPUs (Intel Xeon).", "Together these used 7.5 vCPU-minutes."]}}